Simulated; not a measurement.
{"formula": "CaCr2O7", "space_group": "P2_1", "property": "elastic stiffness", "method": {"name": "r²SCAN, from the stresses under small strains with the atoms relaxed, at 0 K", "program": "dft", "known_error": "In our tests of r²SCAN on semiconductors and insulators without moments, the bulk modulus was typically 6% from the measured one (167 crystals), and the shear modulus 4%, mostly too high (57)."}, "notes": ["The remaining notes are on the crystal's structure and ground state.", "In a chromate or an alkali metal's vanadate, the gap in r²SCAN can be too wide, as four were by 15 to 23% in our tests."], "caution": "Some of these results are doubtful; see the notes after them.", "values": {"bulk_modulus_GPa": null, "shear_modulus_GPa": null, "young_modulus_GPa": null, "poisson_ratio": null, "elastically_stable": null, "elastic_constants_GPa": null, "density_g_per_cm3": 2.49}, "structure": {"cell": {"a": 6.745, "b": 7.249, "c": 7.215, "beta": 104.95}, "sites": [["Ca", "2a", 0.1295, 0, 0.0324], ["Cr", "2a", 0.2485, 0.9132, 0.571], ["Cr", "2a", 0.3527, 0.4981, 0.0871], ["O", "2a", 0.1093, 0.9855, 0.7079], ["O", "2a", 0.1745, -0.0011, 0.357], ["O", "2a", 0.198, 0.3215, 0.0368], ["O", "2a", 0.2018, 0.6773, 0.0515], ["O", "2a", 0.2496, 0.6967, 0.5658], ["O", "2a", 0.494, 0.4908, 0.32], ["O", "2a", 0.4921, 0.0022, 0.0467]], "relaxed_in": "r²SCAN", "starting_structure": "a calculated one from the Alexandria database"}, "ground_state": {"method": "r²SCAN", "program": "dft", "energy_above_hull_meV_per_atom": 41, "magnetic_order": "none"}, "notes_on_the_results": {"notes": ["A strain of about 1% moves atoms by up to 0.16 Å, too far for the stresses to be taken as linear in it, so there are no reliable elastic constants. The crystal is very soft along that motion, or unstable. Atoms of the site O5, counting that element's sites in the structure's order, move furthest, one of them roughly along c, under the strain ε₃ = −1% (x along a and y in the plane of a and b).", "A linear fit to the stresses all the same gives, in GPa, C₁₁ = 65.5, C₁₂ = 13.5, C₁₃ = 22.1, C₂₂ = 63.5, C₂₃ = 5.1, C₃₃ = 70.4, C₄₄ = 5.6, C₅₅ = 8.3, C₆₆ = 13.1, C₁₅ = 3.7, C₂₅ = 2.1, C₃₅ = −9.3, C₄₆ = 1.5 (atoms relaxed under strains of about 1%, x along a and y in the plane of a and b). Hill's mean of those gives a bulk modulus of 30.9 GPa and a shear modulus of 12.9 GPa. These numbers may be far off, and don't count as results."]}, "run_times": {"this_property": ["r²SCAN relaxation in a fixed cell for the elastic constants, 8 runs (20 atoms, 60 k-points): from 20 s to 52 s (both of those: 8 steps) on 16 vCPUs (AMD EPYC), summing to 4.9 min."]}}